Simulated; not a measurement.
{"material": "amorphous SiO₂/largely crystalline HfO₂ with an oxide layer of 75% Y and 25% Ti", "family": "dipole layers between amorphous silica and largely crystalline hafnia", "design": {"dopant": "Ti", "codopant": "Y", "share": 75}, "added_cations_1e14_per_cm2": {"Ti": 1.81, "Y": 5.44}, "method": "Learned potentials made this structure. NEP89 quenched the two films, and PET-MAD relaxed them, and then, with every mass set to 25 u, melted the middle of the stack at 5000 K, held it at 3200 K for 4.5 ps, cooled it to 1400 K in 9 ps and then to 100 K, and relaxed it. r²SCAN at 500 eV (PAW, Γ point, dipole correction) then relaxed it for up to 12 steps, towards 0.12 eV/Å. Atoms tagged 0 stayed where the potentials put them, and those tagged 2 moved as one body. The undoped stacks' and crystalline oxides' values were calculated beforehand in the DFT code, with the same PAW files. A threshold shift is the vacuum step of a blank, which is the same stack with a layer of HfO₂, less this stack's.", "check_against_measurements": "This method missed its check: for six elements, differences between mean shifts were 0.32 V off, where 0.25 was allowed and predicting no change gives 0.44. That supports a large change's direction, and not its size. The other quantities are unchecked. Measured with Ti alone, in other stacks: about +0.25 V for 1 nm of its oxide (Maeng et al., Applied Physics Letters 96, 082905, 2010). Measured with Y alone, in other stacks: −0.14 V for 0.1 nm of its oxide, and −0.22 V for 0.7 nm (Zheng et al., IEEE Transactions on Electron Devices, 2022).", "limits": "There is no silicon channel, gate metal or fixed charge, and the layer was put at the interface by hand. The potentials have no explicit long-range electrostatics. PET-MAD's energies favour large dipoles more than r²SCAN's do, so it probably exaggerates differences between layers. The slab's free faces can set its gap. The melt's height is fixed by an assumed volume for each oxide, which the added thickness mostly repeats.", "note": "This is one small glass. Its step scatters from glass to glass by 0.6 to 1.2 V, depending on the layer, so only the mean of many is a prediction. A state's shares are as the DFT code divides it among the atoms, and another division would give other shares.", "zero_of_the_shifts": "The blank only adds HfO₂ to HfO₂, which should shift nothing, yet its vacuum step lies 0.26 ± 0.05 V from that of the stack with no layer, for an unknown cause. So the zero of these shifts is unsure by about that much, and those from the blank were mostly more negative than the measured ones. This layer's mean shift is negative from the blank and positive from the stack with no layer, so the calculation doesn't show which way it moves a threshold.", "threshold_shift_of_all_cells_V": {"mean": -0.217, "standard_error": 0.07, "cells": 128, "mean_from_the_stack_with_no_layer": 0.047}, "r2SCAN": {"vacuum_step_hafnia_less_silica_eV": -1.353, "slab_gap_eV": 3.19, "highest_filled_state_shares": {"O": 0.94, "Si": 0.0, "Hf": 0.06, "Y": 0.01, "Ti": 0.0}, "lowest_empty_state_shares": {"O": 0.24, "Si": 0.01, "Hf": 0.0, "Y": 0.02, "Ti": 0.72}, "threshold_shift_V": -0.552, "largest_force_left_eV_per_angstrom": 0.481, "dopants": {"Ti": {"effective_coordination_number": 3.96, "oxygen_bond_angstrom": 1.853, "share_of_its_oxygens_on_Si": 0.62, "share_of_its_oxygens_on_Hf": 0.0}, "Y": {"effective_coordination_number": 4.95, "oxygen_bond_angstrom": 2.242, "share_of_its_oxygens_on_Si": 0.44, "share_of_its_oxygens_on_Hf": 0.56}}, "Si_O_Si_bridges": 41, "oxygens_on_one_Si": 14, "O_O_bonds": 0}, "structure_from_the_learned_potentials": {"cell_angstrom": [10.5, 10.5, 29.0], "elements": "O O O O O Si O Si O O O O Si O Si O Si O Si O O O O Si O Si Si Si O Si O O O Si O Si Si O Si Si O O Si O O Si O Si O O O O O O O Si Si O O O O Si O O O O O O Si O O Si O Hf O O O O Hf Hf O O Hf O O Hf O O Hf O Hf O O O O O Hf O Hf O O O O O O O Hf O O O Hf Hf Hf O O Hf O Hf Hf O O O Hf Hf Hf O O O O O O Hf Hf Hf O O Hf O O O O O O Hf Y Y O Y O O O O O Y O O O O Y O Ti O O Ti Y", "tags": "000101110101011001100000000101101110000000101101110011000101111110111101122221211211221121212222121122221221211221121212221111222112111211111212111111111111111111111", "positions_angstrom": [[1.98, 3.914, 7.852], [7.871, 2.614, 7.97], [5.545, 5.747, 6.474], [5.275, 8.296, 10.321], [4.013, 0.08, 5.894], [4.029, 2.494, 12.166], [3.857, 5.406, 10.386], [0.534, 4.729, 11.673], [9.98, 6.447, 5.092], [8.495, 4.049, 10.155], [4.756, 4.007, 8.242], [6.318, 10.495, 14.37], [0.583, 4.335, 8.582], [7.394, 9.65, 9.479], [3.993, 8.807, 11.17], [0.914, 9.46, 8.832], [7.845, 2.907, 6.355], [0.217, 3.192, 12.205], [2.015, 0.063, 9.447], [8.814, 4.104, 5.834], [8.344, 1.584, 5.52], [6.611, 7.559, 8.151], [1.002, 4.284, 5.438], [5.262, 9.753, 6.51], [1.362, 9.98, 6.318], [8.335, 0.04, 6.042], [10.143, 5.045, 5.933], [8.179, 10.344, 10.717], [5.351, 8.254, 5.887], [4.804, 5.094, 13.818], [8.901, 1.786, 13.824], [2.798, 0.661, 8.146], [9.785, 5.382, 12.507], [6.225, 9.5, 13.063], [4.529, 3.919, 12.747], [9.176, 7.733, 5.731], [5.084, 4.227, 6.672], [10.095, 8.07, 7.027], [2.203, 3.553, 6.264], [0.196, 9.522, 7.383], [6.27, 3.27, 6.104], [4.989, 9.603, 8.097], [2.323, 1.335, 14.515], [9.394, 0.018, 7.297], [8.54, 1.42, 10.292], [4.503, 4.016, 9.84], [2.123, 1.965, 5.959], [3.228, 6.109, 11.718], [7.09, 10.334, 11.958], [6.0, 3.818, 10.377], [6.756, 10.362, 6.381], [8.835, 9.25, 5.113], [2.751, 1.88, 12.995], [4.696, 9.224, 12.594], [10.26, 2.956, 8.754], [2.582, 0.539, 6.546], [6.294, 7.138, 6.604], [3.192, 9.967, 10.423], [7.734, 7.048, 5.923], [2.89, 7.636, 11.32], [7.169, 5.929, 11.612], [7.254, 4.43, 11.129], [7.505, 3.47, 12.488], [1.928, 5.306, 12.256], [1.248, 1.101, 10.351], [10.331, 5.324, 7.535], [3.677, 2.799, 10.589], [0.705, 4.966, 10.07], [8.77, 2.697, 9.296], [3.423, 0.437, 15.208], [3.7, 4.014, 5.856], [6.079, 8.803, 9.032], [5.04, 5.641, 19.998], [1.802, 7.496, 22.38], [5.3, 0.813, 23.908], [0.052, 1.126, 22.081], [5.299, 3.62, 23.846], [2.028, 4.819, 19.676], [8.803, 2.246, 22.375], [0.001, 8.901, 16.311], [6.282, 5.434, 14.374], [1.8, 0.813, 23.903], [1.988, 1.207, 18.513], [7.496, 2.682, 17.566], [5.303, 8.873, 23.854], [5.303, 7.497, 22.384], [3.484, 10.233, 18.22], [0.383, 2.535, 17.996], [3.553, 10.162, 23.479], [1.701, 7.701, 20.272], [0.054, 10.164, 23.477], [8.904, 7.458, 16.201], [3.551, 1.128, 22.088], [8.802, 6.061, 23.905], [5.297, 6.06, 23.907], [7.056, 8.905, 21.902], [0.139, 3.566, 19.705], [0.052, 6.38, 22.086], [2.885, 4.01, 16.564], [4.536, 4.874, 17.672], [1.8, 6.06, 23.901], [3.551, 6.38, 22.085], [1.798, 3.62, 23.84], [7.051, 6.381, 22.092], [8.988, 10.215, 15.935], [3.545, 3.65, 21.89], [0.049, 4.909, 23.47], [0.838, 0.061, 17.195], [0.051, 8.9, 21.899], [1.645, 5.445, 16.87], [1.508, 6.369, 18.59], [3.548, 4.91, 23.472], [5.3, 2.246, 22.378], [5.276, 8.238, 19.99], [1.841, 2.588, 15.497], [7.053, 10.163, 23.484], [5.364, 2.623, 20.179], [1.8, 2.245, 22.372], [7.141, 2.089, 19.345], [1.805, 8.871, 23.849], [8.8, 3.622, 23.844], [0.047, 3.651, 21.887], [8.717, 6.771, 18.174], [3.988, 4.044, 19.715], [10.459, 9.189, 19.9], [8.909, 2.591, 20.224], [7.05, 3.654, 21.892], [7.052, 1.131, 22.094], [8.803, 8.872, 23.857], [8.921, 10.35, 19.718], [1.654, 10.245, 19.945], [7.05, 4.911, 23.476], [7.184, 9.262, 19.839], [3.333, 8.944, 19.74], [8.819, 7.704, 20.158], [8.806, 0.814, 23.905], [5.349, 6.738, 18.299], [1.693, 2.32, 20.252], [0.092, 8.002, 18.17], [3.278, 7.481, 18.28], [7.121, 5.666, 17.852], [3.56, 8.904, 21.898], [6.38, 0.321, 19.052], [8.803, 7.499, 22.385], [7.139, 8.969, 15.934], [6.598, 4.171, 16.267], [10.081, 5.406, 18.872], [0.223, 0.935, 12.136], [5.326, 1.575, 12.372], [0.865, 0.622, 14.28], [9.518, 9.803, 11.364], [1.601, 8.262, 15.528], [4.045, 4.593, 15.135], [10.061, 1.602, 16.042], [7.035, 8.249, 13.712], [8.765, 4.358, 14.915], [6.202, 2.579, 14.866], [5.26, 7.916, 16.498], [8.032, 6.366, 13.486], [4.2, 6.352, 13.01], [9.142, 3.552, 13.378], [7.212, 8.204, 18.159], [3.289, 2.718, 18.102], [6.755, 1.709, 13.537], [3.425, 9.083, 16.267]]}, "structure_after_r2SCAN": {"cell_angstrom": [10.5, 10.5, 29.0], "elements": "O O O O O Si O Si O O O O Si O Si O Si O Si O O O O Si O Si Si Si O Si O O O Si O Si Si O Si Si O O Si O O Si O Si O O O O O O O Si Si O O O O Si O O O O O O Si O O Si O Hf O O O O Hf Hf O O Hf O O Hf O O Hf O Hf O O O O O Hf O Hf O O O O O O O Hf O O O Hf Hf Hf O O Hf O Hf Hf O O O Hf Hf Hf O O O O O O Hf Hf Hf O O Hf O O O O O O Hf Y Y O Y O O O O O Y O O O O Y O Ti O O Ti Y", "tags": "000101110101011001100000000101101110000000101101110011000101111110111101122221211211221121212222121122221221211221121212221111222112111211111212111111111111111111111", "positions_angstrom": [[1.98, 3.914, 7.852], [7.871, 2.614, 7.97], [5.545, 5.747, 6.474], [5.266, 8.376, 10.344], [4.013, 0.08, 5.894], [3.946, 2.648, 12.141], [3.863, 5.519, 10.328], [0.577, 4.82, 11.64], [9.98, 6.447, 5.092], [8.49, 4.063, 10.114], [4.756, 4.007, 8.242], [6.215, 10.71, 14.275], [0.583, 4.335, 8.582], [7.427, 9.634, 9.458], [3.967, 8.9, 11.16], [0.914, 9.46, 8.832], [7.845, 2.907, 6.355], [0.246, 3.278, 12.139], [1.981, 0.096, 9.44], [8.814, 4.104, 5.834], [8.344, 1.584, 5.52], [6.611, 7.559, 8.151], [1.002, 4.284, 5.438], [5.262, 9.753, 6.51], [1.362, 9.98, 6.318], [8.335, 0.04, 6.042], [10.143, 5.045, 5.933], [8.143, 10.395, 10.701], [5.351, 8.254, 5.887], [4.907, 5.236, 13.736], [8.754, 1.83, 13.309], [2.798, 0.661, 8.146], [9.799, 5.488, 12.411], [6.168, 9.71, 12.969], [4.481, 4.071, 12.708], [9.176, 7.733, 5.731], [5.084, 4.227, 6.672], [10.095, 8.07, 7.027], [2.203, 3.553, 6.264], [0.196, 9.522, 7.383], [6.27, 3.27, 6.104], [4.989, 9.603, 8.097], [2.19, 1.902, 14.521], [9.394, 0.018, 7.297], [8.569, 1.431, 10.257], [4.475, 4.098, 9.817], [2.123, 1.965, 5.959], [3.25, 6.208, 11.674], [6.929, 10.531, 11.798], [5.964, 3.888, 10.377], [6.756, 10.362, 6.381], [8.835, 9.25, 5.113], [2.616, 2.075, 12.919], [4.627, 9.35, 12.602], [10.26, 2.956, 8.754], [2.582, 0.539, 6.546], [6.294, 7.138, 6.604], [3.17, 10.065, 10.431], [7.734, 7.048, 5.923], [2.862, 7.728, 11.299], [7.19, 6.144, 11.253], [7.242, 4.574, 11.002], [7.449, 3.849, 12.488], [1.961, 5.398, 12.234], [1.159, 1.109, 10.33], [10.331, 5.324, 7.535], [3.606, 2.925, 10.562], [0.731, 5.015, 10.04], [8.775, 2.705, 9.277], [3.385, 1.334, 15.403], [3.7, 4.014, 5.856], [6.087, 8.813, 9.031], [5.487, 6.323, 19.746], [2.233, 8.41, 22.11], [5.73, 1.727, 23.638], [0.482, 2.04, 21.811], [5.729, 4.534, 23.575], [2.449, 5.674, 19.304], [9.233, 3.16, 22.105], [0.316, 9.87, 16.096], [6.423, 5.622, 14.201], [2.23, 1.727, 23.633], [2.37, 1.924, 18.369], [7.955, 3.244, 17.46], [5.734, 9.787, 23.584], [5.734, 8.411, 22.114], [3.797, 10.961, 17.985], [0.949, 3.498, 17.726], [3.983, 11.075, 23.209], [2.082, 8.55, 19.973], [0.484, 11.077, 23.207], [9.393, 8.242, 15.952], [3.982, 2.041, 21.817], [9.233, 6.974, 23.635], [5.728, 6.973, 23.637], [7.486, 9.819, 21.632], [0.592, 4.47, 19.48], [0.482, 7.293, 21.815], [2.82, 4.514, 16.406], [4.847, 5.571, 17.448], [2.231, 6.973, 23.631], [3.982, 7.294, 21.815], [2.229, 4.534, 23.57], [7.482, 7.295, 21.822], [9.039, 11.004, 16.005], [3.976, 4.563, 21.62], [0.48, 5.823, 23.2], [0.78, 0.81, 17.555], [0.482, 9.814, 21.629], [2.002, 6.264, 16.548], [1.904, 7.252, 18.222], [3.978, 5.824, 23.201], [5.731, 3.159, 22.108], [5.672, 8.936, 19.817], [1.675, 3.333, 15.163], [7.484, 11.077, 23.213], [5.829, 3.394, 19.913], [2.231, 3.159, 22.102], [7.606, 2.618, 19.274], [2.236, 9.785, 23.579], [9.231, 4.535, 23.574], [0.477, 4.565, 21.617], [9.106, 7.491, 17.853], [4.371, 4.78, 19.43], [10.826, 10.129, 19.539], [9.381, 3.439, 19.951], [7.48, 4.568, 21.622], [7.482, 2.044, 21.824], [9.234, 9.786, 23.587], [9.149, 11.257, 19.483], [2.112, 11.076, 19.872], [7.48, 5.824, 23.206], [7.528, 9.935, 19.568], [3.743, 9.704, 19.515], [9.255, 8.603, 19.887], [9.237, 1.728, 23.634], [5.73, 7.367, 18.025], [2.173, 3.205, 19.998], [0.417, 8.787, 17.922], [3.724, 8.242, 18.038], [7.524, 6.318, 17.375], [3.991, 9.817, 21.628], [6.604, 0.974, 18.87], [9.234, 8.413, 22.115], [7.502, 9.452, 15.68], [6.542, 4.576, 16.258], [10.478, 6.215, 18.616], [0.19, 0.973, 12.151], [5.233, 1.742, 12.381], [0.827, 0.95, 14.48], [9.414, 9.823, 11.475], [2.005, 9.072, 15.622], [4.278, 4.731, 15.119], [9.839, 2.533, 16.351], [7.151, 8.537, 13.514], [9.145, 4.122, 14.916], [6.462, 2.821, 14.87], [5.629, 8.495, 16.244], [8.01, 6.645, 13.081], [4.266, 6.482, 12.932], [9.171, 3.616, 13.226], [7.553, 8.821, 17.914], [3.701, 3.378, 17.831], [6.743, 1.946, 13.452], [3.913, 9.817, 16.041]]}, "run_times": ["melt and quench of 2 cells with the learned potential PET-MAD, 64 runs (165 atoms): 2,120 to 9,281 s each on 4 vCPUs (AMD EPYC, Intel Xeon).", "r²SCAN relaxation, 128 runs (165 atoms): 113 to 1,138 s each on 16 vCPUs (AMD EPYC, Intel Xeon).", "HSE06 single point, 4 runs (165 atoms): 720 to 931 s each on 16 vCPUs (Intel Xeon)."]}